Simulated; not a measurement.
{"formula": "HgCd3Te4", "space_group": "I-42m", "property": "point defect", "of": {"defect": "interstitial H"}, "method": {"name": "DD-RSH-CAM supercell at one k-point, with the atoms held where r²SCAN+rVV10 left them after a search in PBEsol, and corrected for its size", "program": "VASP 6.6.1, with our DFT code for the band gap and the permittivities, and pydefect 0.10.1 for the correction", "known_error": "Hydrogen's levels were 0.13 eV from measured ones on average in eight semiconductors."}, "notes": ["Charges from +1 to −1 were calculated, in a supercell of 48 atoms whose images lie 12.2 Å apart. There, at one mean-value k-point, away from Γ, VASP relaxed ten defect structures with PBEsol, and then, with r²SCAN+rVV10, the best at each charge that the defect held. A relaxation stops, often at its first step in the second functional, once it is predicted to gain under 4 meV more in the first or 8 meV in the second, and that gain is counted. One that runs out of steps may have up to 50 meV left. The size correction (after Kumagai and Oba) uses a static permittivity of 12.9.", "Only its likeliest places were calculated, so a lower one may have been missed. Only the nearest neighbours are listed, so longer bonds may be left out.", "The remaining notes are on the crystal's structure and ground state.", "Without spin–orbit coupling, a narrow gap in r²SCAN+rVV10 of a compound of Sb, Te, Hg or Tl can be too wide as well as too narrow.", "With spin–orbit coupling a gap in r²SCAN+rVV10 is usually too narrow, so it needn't be nearer the real one than the gap without."], "caution": "Some of these results are doubtful; see the notes after them.", "values": {"host_band_gap_eV": 1.47, "stable_charges": [1, -1], "transition_levels": [{"charges": "+1/-1", "above_valence_band_eV": 1.33, "below_conduction_band_eV": 0.14}]}, "structure": {"cell": {"a": 6.518, "c": 13.042}, "sites": [["Hg", "2a", 0, 0, 0], ["Cd", "2b", 0, 0, 0.5], ["Cd", "4d", 0, 0.5, 0.25], ["Te", "8i", 0.2494, 0.2494, 0.3747]], "relaxed_in": "r²SCAN+rVV10", "starting_structure": "a calculated one from the Alexandria database"}, "ground_state": {"method": "r²SCAN+rVV10", "program": "our DFT code", "energy_above_hull_meV_per_atom": 3, "magnetic_order": "none"}, "notes_on_the_results": {"notes": ["VASP then ran DD-RSH-CAM on three of the defect's structures and on the perfect cell, with the atoms held. Those are the states that were stable in r²SCAN or might become so, and the hybrid hasn't tested any other charge. The valence-band top is the perfect cell's highest level, moved by r²SCAN's step from its k-point to the true top, and the gap of 1.5 eV is DD-RSH-CAM's by our DFT code. These values leave out spin–orbit coupling, which narrows the ground state's gap by 0.25 eV. DD-RSH-CAM's share of exact exchange falls from 100% at short range to 12% at long range, which is the inverse of the crystal's electronic permittivity, and is half way between at 0.4 Å.", "As the Fermi level rises through the gap, the defect's charge goes from +1 to −1. (+1/−1) lies 1.33 eV above the valence-band top and 0.14 eV below the conduction-band bottom. It takes more than one electron at once (negative U), and there the charge 0 lies 0.13 eV higher by a hydrogen-like estimate.", "Counting from the valence-band top, the study from r²SCAN+rVV10's energies, in HSE06's gap of 1.1 eV, has (+1/−1) at 1.04 eV. That puts (+1/−1) 0.11 eV below HSE06's conduction-band bottom.", "At a charge of +1, it has 1 Te at 1.69 Å. At a charge of −1, it has 2 Cd at 1.89 to 2.02 Å, and one Cd atom has moved 1.0 Å towards it.", "Another form of this crystal is 1 meV per atom lower, so this one may be unstable to a distortion that this supercell can't hold."]}, "run_times": {"this_property": ["Our DFT code, r²SCAN DFPT permittivity and Born charges with their ground state (8 atoms, 147 k-points, further k-points of its own for the field's response): 2.8 min on 4 vCPUs (Intel Xeon 6975P-C).", "Our DFT code, RPA@r²SCAN dielectric matrix at one q-point with its ground state (8 atoms, 4 k-points, 1,156 empty bands, 150 eV screening cutoff): 22 s on 16 vCPUs (AMD EPYC).", "Our DFT code, DD-RSH-CAM single point (8 atoms, 75 k-points): 54 s on 16 vCPUs (AMD EPYC).", "Our DFT code, r²SCAN single point, 2 runs (8 atoms): 5 s (32 k-points) and 15 s (147 k-points) on 4 vCPUs (Intel Xeon 6975P-C).", "Our DFT code, r²SCAN single point with band energies, 3 runs (8 atoms, 75 k-points): from 7 s (bands at 4 k-points) to 22 s (bands at 61 k-points) on 4 vCPUs (AMD EPYC), summing to 49 s.", "Our DFT code, HSE06 single point (8 atoms, 75 k-points): 80 s on 16 vCPUs (Intel Xeon).", "Our DFT code, r²SCAN DFPT Γ-point phonons, permittivity and Born charges with their ground state (8 atoms, 147 k-points, further k-points of its own for the field's response): 69 s on 16 vCPUs (AMD EPYC).", "pydefect, finite-size charge corrections, 16 runs: 1 to 3 s each on 4 vCPUs (AMD EPYC), summing to 30 s.", "Its runs, timed or not, include those on the perfect crystal, and the semilocal search for the defect's structures."]}}